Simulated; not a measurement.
{"formula": "RbAg2FeV2O8", "space_group": "P-3", "property": "magnetocrystalline anisotropy and orbital moments", "method": {"name": "r²SCAN with spin–orbit coupling, in the projected form, by second variation", "program": "dft", "known_error": "On insulators with first-row d³ or high-spin d⁵ ions in our tests, it missed the measured anisotropy by up to 0.35 meV per magnetic atom. On eight of those in the DFT code, second variation missed by up to 0.13 meV, which was half of that crystal's measured value, and gave the wrong sign for one with a tiny anisotropy. r²SCAN has no unique form for spins that can tilt. On 60 random magnets with small cells, in the DFT code but with older PAW data and coarser k-meshes, the spin–orbit part in its multicollinear form, which we trust less, differed from the projected form's by a median of 21%, and had the other sign for 6. In the projected form, second variation came within 10% of self-consistent runs for 56 of the 58 of those that had both."}, "notes": ["These values belong to the calculated collinear order, which may well not be the real one, and another order would have others.", "The anisotropy is for 0 K, and includes the dipolar energy. We haven't tested the orbital moments against measurements.", "An element's sites are numbered as they come in the structure.", "The remaining notes are on the crystal's structure and ground state.", "In our tests on oxides, the gap in r²SCAN with a U missed measured ones by 0.5 eV on average, and was about as often too wide as too narrow.", "r²SCAN+U can choose the wrong magnetic order, or give one to a crystal that really has none."], "structure": {"cell": {"a": 5.465, "c": 7.428}, "sites": [["Rb", "1a", 0, 0, 0], ["Ag", "2d", "1/3", "2/3", 0.2673], ["Fe", "1b", 0, 0, 0.5], ["V", "2d", "1/3", "2/3", 0.7304], ["O", "2d", "1/3", "2/3", 0.9534], ["O", "6g", 0.0787, 0.332, 0.6572]], "relaxed_in": "r²SCAN+U (U = 2.5 eV on Fe and 1 eV on V)", "starting_structure": "a calculated one from the Materials Project"}, "values": {"anisotropy_constant_MJ_per_m3": -0.2, "anisotropy_energy_meV_per_magnetic_atom": -0.24, "easy_plane_at_right_angles_to": "[0.03 0.02 1]", "direction_is_clear_of_the_known_error": false, "orbital_moments_μB": {"spins along [0.03 0.02 1]": {"Fe": 0.013}, "spins along [1 0 −0.01]": {"Fe": 0.016}}}, "measured": ["The measured direction of the moments is in the basal plane, at 1.5 K, by neutron diffraction, on a powder (Amuneke et al., Chemistry of Materials, 2014).", "A measured direction is that of the real order, which may not be the calculated one, and can change with temperature."], "ground_state": {"method": "r²SCAN+U", "program": "dft", "energy_above_hull_meV_per_atom": 0, "magnetic_order": "antiferromagnetic"}, "notes_on_the_results": {"notes": ["In the calculated order, spins are opposed in 2/3 of the Fe–Fe pairs at 5.46 Å and in all at 7.43 Å. The real crystal's pattern can be another.", "Spin–orbit coupling is added to the collinear state by second variation. In r²SCAN the spin moments within atomic spheres are Fe ±3.93, O2 ±0.07 μB. This calculation leaves out the U, so its moments and gap differ from the ground state's. Without spin–orbit coupling, and on a rough k-mesh, the gap is about 1.7 eV.", "The spins come out lying in the plane at right angles to [0.03 0.02 1]. Along [0.03 0.02 1] they cost 0.240 meV per magnetic atom more, so K = −0.200 MJ/m³. In our tests on insulators semilocal functionals have missed by as much as this K, so which direction is easiest is in some doubt. The order has less symmetry than the crystal, and this is for the domain whose spins are reversed by the shortest step along [110] and kept by that along a.", "In meV per magnetic atom, the energy along [1 0 −0.01] less that along [0.03 0.02 1] is made of −0.228 from spin–orbit coupling in second variation and −0.013 from the dipolar fields between the atoms (without a sample's shape). Half the change in each element's spin–orbit energy is Rb +0.002, Ag −0.069, Fe −0.121, V −0.033, O −0.005. That splits what two elements cause together equally between them, and would add up to the first part if second order were exact.", "Orbital moments are means over a site's atoms, projected on orthogonalised (Löwdin) atomic orbitals, in second variation, and positive where parallel to the atom's spin.", "The dipolar part is summed over the spin density of the run without spin–orbit coupling. It leaves out each atom's field on itself, taking an atom to be all the points that lie nearest to it.", "In its projected form, r²SCAN sees the spin density only along the direction that is being tested, so a tilt of the spins away from that direction has no exchange field.", "The finest k-mesh has 360 points, with a smearing of 0.05 eV. The directions are compared by their free energies at that smearing. The PAW data and the cutoff, of 594 eV, are the defaults of the DFT code."]}, "run_times": {"this_property": ["r²SCAN single point (28 atoms, 45 k-points, spin-polarised): 20 s on 8 vCPUs (Intel Xeon).", "NumPy and SciPy, dipolar sum over the spin density: 11 s on 8 vCPUs (Intel Xeon).", "r²SCAN single point with force-theorem magnetic anisotropy, continued from the converged state (28 atoms, 45 k-points, 360-point k-mesh for the non-self-consistent bands, spin-polarised): 5.8 min on 8 vCPUs (Intel Xeon).", "Together these used 51 vCPU-minutes."]}}